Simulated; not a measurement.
{"formula": "TiAu4", "space_group": "I4/m", "property": "relaxed structure and formation energy", "method": {"name": "r²SCAN", "program": "our DFT code", "known_error": "On alloys and other crystals with few anions or none in our tests, it missed measured formation enthalpies by 0.05 eV per atom and volumes by 1.5% on average."}, "notes": ["A learned potential took the relaxation's first steps, and DFT finished it. No distortion of lower symmetry was looked for, except any that an order of spins or orbitals brings, so the crystal may be unstable against one.", "The values with spin–orbit coupling rest on a further run, with no atom moved and the spins started along c. All the others leave it out. In our tests on six compounds, our DFT code and VASP differed by 0.01 eV per atom on average in the coupling's effect on the formation energy.", "The hull is built from a list of measured and predicted phases of these elements, in the same method. Most of those were relaxed by a learned potential and then loosely by DFT, which in a few left the potential's cell as it was.", "In our tests the cohesive energies of 22 transition metals missed by 0.4 eV per atom on average, and a compound carries its elements' errors in proportion.", "The states at the Fermi level are averaged over about 0.1 eV.", "The formation energy is relative to ω-Ti (lower in r²SCAN than its usual form) and fcc Au."], "caution": "Some of these results are doubtful; see the notes after them.", "structure": {"cell": {"a": 6.511, "c": 4.008}, "sites": [["Ti", "2a", 0, 0, 0], ["Au", "8h", 0.2061, 0.3949, 0]], "relaxed_in": "r²SCAN", "before_relaxation": {"source": "a calculated one from the Materials Project", "space_group": "I4/m", "cell": {"a": 6.55, "c": 3.964}, "sites": [["Ti", "2a", 0, 0, 0], ["Au", "8h", 0.2071, 0.3951, 0]]}}, "values": {"formation_energy_eV_per_atom": -0.306, "energy_above_hull_meV_per_atom": 0, "cohesive_energy_eV_per_atom": 3.98, "band_gap_eV": 0.0, "states_at_fermi_level_per_eV_per_atom": 0.38, "unenhanced_sommerfeld_coefficient_mJ_per_K2_per_mol_of_atoms": 0.89, "density_g_per_cm3": 16.34, "volume_Å3_per_atom": 16.99, "magnetic_order": "antiferromagnetic", "kind_of_order_is_decided_in_this_method": true, "net_moment_μB_per_formula_unit": 0.0, "formation_energy_with_spin_orbit_eV_per_atom": -0.33, "band_gap_with_spin_orbit_eV": 0.0, "states_at_fermi_level_with_spin_orbit_per_eV_per_atom": 0.41, "dimensions_of_bonding": 3, "is_polar": false, "nearest_neighbours_Å": {"Au–Au": 2.81, "Ti–Au": 2.85}, "neighbours": {"Ti": "12 Au (8 at 2.85 and 4 at 2.90 Å) [cuboctahedron]", "Au": "9 Au at 2.81 to 3.01 Å and 3 Ti (2 at 2.85 and 1 at 2.90 Å) [cuboctahedron]"}, "lowest_mixture_of_other_formulas": [{"formula": "TiAu2", "space_group": "I4/mmm", "share_of_atoms": 0.6, "formation_energy_eV_per_atom": -0.484, "structure_is_from": "the Materials Project"}, {"formula": "Au", "share_of_atoms": 0.4}], "energy_above_that_mixture_meV_per_atom": -15}, "notes_on_the_results": {"notes": ["Learned potentials relaxed some other structures of this formula and put them higher, and DFT didn't calculate them, so one may still be lower. The nearest is in space group Pnma, and is estimated to lie about 10 meV per atom higher.", "The relaxed crystal is itself among the listed phases, one from the Materials Project, and the Materials Project or the COD lists a sample in its space group.", "Only some starts reach its moments, and DFT often gives such a metal moments that the real one lacks, so this one's may not be real."]}, "run_times": {"relaxation_and_ground_state": ["Our DFT code, r²SCAN single point, 9 runs: from 7 s (5 atoms, 500 k-points, light settings) to 1.7 min (5 atoms, 1,215 k-points, spin-polarised) on 4 vCPUs (Intel Xeon), summing to 6.4 min.", "Our DFT code, r²SCAN single point, 3 runs (10 atoms, spin-polarised): from 24 s (648 k-points) to 50 s (324 k-points, light settings) on 16 vCPUs (Intel Xeon), summing to 1.9 min.", "Our DFT code, r²SCAN relaxation, 3 runs (spin-polarised): from 79 s (10 atoms, 216 k-points, 7 steps) to 86 s (5 atoms, 500 k-points, 6 steps) on 16 vCPUs (AMD EPYC), summing to 4.1 min.", "Our DFT code, r²SCAN single point with band energies (10 atoms, 648 k-points, bands at 189 k-points, spin-polarised): 24 s on 16 vCPUs (AMD EPYC).", "Our DFT code, r²SCAN single point with density of states (10 atoms, 128 k-points, 1,024-point k-mesh for the density of states, spin-polarised): 13 s on 16 vCPUs (AMD EPYC).", "Our DFT code, r²SCAN+SOC single point with density of states (10 atoms, 128 k-points, 1,024-point k-mesh for the density of states): 6.4 min on 16 vCPUs (Intel Xeon).", "Together these used 3.9 vCPU-hours."]}}